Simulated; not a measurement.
{"formula": "InSb2Se4Br", "space_group": "C2/m", "property": "refractive index and optical absorption", "method": {"name": "r²SCAN+rVV10 by independent particles, moved to HSE06's gap, without excitons, local fields, phonons or spin–orbit coupling", "program": "dft", "known_error": "In our tests on 54 crystals with direct gaps over 1.2 eV, it missed the refractive index measured below the gap by 3% on average, while Abbe numbers were about a quarter too high, and absorption near the edge was often only half the measured."}, "notes": ["Local fields would lower the index and the absorption most for light polarised perpendicular to its layers. In our tests on four layered semiconductors, that index less the one within the layers was 0.2 to 0.6 too high, so a large birefringence may be half the real one, and a small one many times too small or of the wrong sign. If p, d or f levels of Sb form a band edge, spin–orbit coupling mixes them, which can brighten a weak or forbidden transition, though not one that parity forbids, and can shrink the spread between polarisations.", "The onsets share the error of HSE06's gap. In our tests on 150 semiconductors to which it gave 1 to 4 eV, HSE06 missed the measured gap by 0.3 eV on average, and was up to about 1 eV too narrow in ionic ones.", "Coordinates of k are in the reciprocal axes of the conventional cell.", "The remaining notes are on the crystal's structure and ground state.", "The gap in r²SCAN+rVV10 is typically 20 to 30% too narrow, by our tests."], "caution": "Some of these results are doubtful; see the notes after them.", "values": {"refractive_index_at_long_wavelengths": 3.38, "electronic_permittivity": 11.4, "refractive_index_at_589_nm": 4.51, "refractive_index_at_589_nm_by_polarisation": {"at 3° from c": 3.67, "nearly perpendicular to the bc plane": 4.65, "along b": 5.11}, "birefringence_at_long_wavelengths": 0.6, "birefringence_at_589_nm": 1.444, "abbe_number": null, "onset_of_direct_absorption_at_1_per_μm_eV": 1.71, "onset_above_band_gap_eV": 0.11, "onset_of_direct_absorption_at_10_per_μm_eV": 2.19, "direct_absorption_at_589_nm_per_μm": 7.6, "efficiency_of_an_ideal_solar_cell_0.5_μm_thick_by_direct_absorption_percent": 26.3}, "structure": {"cell": {"a": 20.929, "b": 4.005, "c": 12.056, "beta": 118.65}, "sites": [["In", "4i", 0.1636, 0, 0.4394], ["Sb", "4i", 0.2038, 0, 0.0933], ["Sb", "4i", 0.4523, 0, 0.2222], ["Se", "4i", 0.0381, 0, 0.2162], ["Se", "4i", 0.1798, 0, 0.8594], ["Se", "4i", 0.2877, 0, 0.6556], ["Se", "4i", 0.4015, 0, 0.9768], ["Br", "4i", 0.395, 0, 0.4669]], "relaxed_in": "r²SCAN+rVV10", "starting_structure": "a measured one from the Crystallography Open Database"}, "ground_state": {"method": "r²SCAN+rVV10", "program": "dft", "energy_above_hull_meV_per_atom": 0, "magnetic_order": "none"}, "notes_on_the_results": {"notes": ["Every transition is moved up by 0.33 eV, which makes the least direct gap 1.69 eV, as in HSE06. The band gap in HSE06 is 1.60 eV, and without phonons nothing is absorbed between the two.", "The transition across r²SCAN+rVV10's least direct gap, at a point near k = (0.52, 0, 0.04), is weak: its Kane energy 2|p|²/m is 0.98 eV, as a mean over polarisations. The first transition at that point whose mean Kane energy is 1 eV or more lies 0.94 eV higher.", "Some polarisation reaches 1 per μm at 1.69 eV, and at 2.05 eV all of them do, a spread of 0.36 eV. The first polarisation lies at 12° from a and the last at 19° from c, 88° apart.", "Up to 9 eV, the mean ε₂, smoothed, has peaks of 19 at 3.1 eV and 5.3 at 7.3 eV.", "Light of 589 nm lies above the direct gap, so the index there is the real part of a complex one, which we haven't tested and which can change fast with the wavelength. The mean index rises by 0.6053 from 656 to 486 nm, for an Abbe number of 5.8, which doesn't count, since the crystal absorbs at or near those wavelengths.", "Sunlight (AM1.5G) offers 25.4 mA/cm² above the band gap of 1.60 eV, of which a film 500 nm thick on a mirror, with no reflection at its front, absorbs 22.0 by direct transitions. With only the radiative loss of a perfect absorber with that gap, a film's efficiency would be 26.3%.", "Spin–orbit coupling, which is left out, narrows the least direct gap by 0.08 eV, and may move the onsets by as much."]}, "run_times": {"this_property": ["HSE06 single point with band energies (16 atoms, 48 k-points, bands at 6 k-points): 34 s on 32 vCPUs (AMD EPYC).", "r²SCAN+rVV10 single point with independent-particle optics, 2 runs (16 atoms, 40 k-points): 62 s (1 k-point for the optics, 25 empty bands) and 23 min (79 empty bands) on 4 vCPUs (Intel Xeon).", "Together these used 1.9 vCPU-hours."]}}